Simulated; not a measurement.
{"formula": "NaBa2PuO6", "space_group": "Fm-3m", "property": "effective masses", "method": {"name": "r²SCAN without spin–orbit coupling or phonons, as the bare bands' conductivity masses, averaged over each edge's carriers at 300 K", "program": "The DFT code and BoltzTraP2 26.3.1"}, "notes": ["The distance to the next band is the least at one k-point, among the states within 0.1 eV of the edge.", "The masses are averaged over magnetic domains.", "The moments are held in their order, which a real crystal may have lost at 300 K. Another order, even of nearly the same energy, can halve or double a heavy mass.", "In reality an actinide's 5f bands are much changed by spin–orbit coupling and by correlation, which are left out, so the figures for any edge that is made of them are only a rough guide.", "The remaining notes are on the crystal's structure and ground state.", "A partly filled 5f shell has several states in r²SCAN, and a calculation can end in one that is up to 0.1 eV per atom above the lowest, with another gap and another ranking of the magnetic orders.", "r²SCAN puts the filled 5f levels of plutonium too high and the empty ones too low, so the real gap may be much wider than r²SCAN's, as it was by 1.5 to 2 eV in our tests of three dioxides.", "With spin–orbit coupling a gap in r²SCAN is usually too narrow, so it needn't be nearer the real one than the gap without.", "r²SCAN can choose the wrong magnetic order, or give one to a crystal that really has none."], "caution": "Some of these results are doubtful; see the notes after them.", "structure": {"cell": {"a": 8.522}, "sites": [["Na", "4a", 0, 0, 0], ["Ba", "8c", 0.25, 0.25, 0.25], ["Pu", "4b", 0.5, 0.5, 0.5], ["O", "24e", 0.2664, 0, 0]], "relaxed_in": "r²SCAN", "starting_structure": "a guess, made by putting other elements into another crystal's structure, and relaxing or resizing it with learned potentials"}, "values": {"electron_mass_mₑ": 23, "electron_density_of_states_mass_mₑ": 24, "effective_density_of_conduction_states_at_300_K_per_cm3": 2.9e+21, "distance_to_the_next_conduction_band_of_its_spin_eV": 0.0, "hole_mass_mₑ": 11, "hole_density_of_states_mass_mₑ": 18, "effective_density_of_valence_states_at_300_K_per_cm3": 1.9e+21, "distance_to_the_next_valence_band_of_its_spin_eV": 0.0}, "ground_state": {"method": "r²SCAN", "program": "dft", "energy_above_hull_meV_per_atom": 12, "magnetic_order": "antiferromagnetic"}, "notes_on_the_results": {"notes": ["The magnetic cell is twice as large as the crystal's primitive cell. That folds the bands, so the next band can be the same one, brought from another wavevector.", "The remaining notes are on the crystal's structure and ground state.", "The crystal lies 12 meV per atom above another structure of this formula, one from Alexandria in space group P2_1/c.", "The ground state's moments on plutonium are the spins alone, without the orbital moments that spin–orbit coupling brings. The real moments on plutonium, and their order, may be quite different, or they may vanish."], "on_the_method": {"known_error": "We have no test on magnets or on bands as narrow as its electrons' and holes', whose masses depend strongly on the functional, and whose real carriers often hop as small polarons."}}, "run_times": {"this_property": ["r²SCAN single point with band energies, 5 runs (20 atoms, 108 k-points, spin-polarised): from 37 s (bands at 30 k-points) to 2.7 min (bands at 320 k-points) on 16 vCPUs, summing to 5.8 min.", "BoltzTraP2, band interpolation and Boltzmann transport (20 atoms, 32 bands, 262 irreducible k-points): 9 s on 4 vCPUs (Intel Xeon).", "Together these used 94 vCPU-minutes."]}}